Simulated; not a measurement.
{"formula": "Sb2Te3", "space_group": "C2/m", "property": "point defect", "of": {"defect": "Te vacancy", "site": ["Te", "4i", 0.427, 0, 0.1381]}, "method": {"name": "r²SCAN+rVV10 supercell at one k-point, searched from several starting structures in PBEsol, corrected for its size, and set against HSE06's band edges", "program": "VASP 6.6.1, with our DFT code for the band edges and the permittivity, and pydefect 0.10.1 for the correction", "known_error": "Seven anion vacancies' levels were 0.6 eV from measured ones on average; formation energies were 0.5 eV off for Schottky and Frenkel pairs, nearly all in halides, and a like calculation of neutral oxygen vacancies was 0.8 eV off."}, "notes": ["The remaining notes are on the crystal's structure and ground state.", "Without spin–orbit coupling, a narrow gap in r²SCAN+rVV10 of a compound of Sb, Te, Hg or Tl can be too wide as well as too narrow.", "With spin–orbit coupling a gap in r²SCAN+rVV10 is usually too narrow, so it needn't be nearer the real one than the gap without."], "caution": "Some of these results are doubtful; see the notes after them.", "values": {"stable_charges": null, "transition_levels": null, "formation_energy_with_fermi_level_at_valence_band_top_eV": null, "formation_energy_with_fermi_level_in_mid_gap_eV": null}, "structure": {"cell": {"a": 15.457, "b": 4.247, "c": 10.175, "beta": 95.4}, "sites": [["Sb", "4i", 0.0185, 0, 0.2855], ["Sb", "4i", 0.2352, 0, 0.6837], ["Te", "4i", 0.1698, 0, 0.1454], ["Te", "4i", 0.3638, 0, 0.5035], ["Te", "4i", 0.427, 0, 0.1381]], "relaxed_in": "r²SCAN+rVV10", "starting_structure": "a calculated one from the Materials Project"}, "ground_state": {"method": "r²SCAN+rVV10", "program": "our DFT code", "energy_above_hull_meV_per_atom": 35, "magnetic_order": "none"}, "notes_on_the_results": {"notes": ["Charges from +2 to −2 were calculated, in a supercell of 50 atoms whose images lie 10.2 Å apart. There, at one mean-value k-point, away from Γ, VASP relaxed 16 defect structures with PBEsol, and then, with r²SCAN+rVV10, the best at each charge that the defect held. A relaxation stops, often at its first step in the second functional, once it is predicted to gain under 4 meV more in the first or 8 meV in the second, and that gain is counted. One that runs out of steps may have up to 50 meV left. The size correction (after Kumagai and Oba) uses a static permittivity of 17 to 183 by axis, from our DFT code's perturbation theory with r²SCAN. That functional gives this crystal a direct gap of only 0.43 eV, so the permittivity is a rough one, from a coarse k-mesh that avoids the points of high symmetry. Of three sites it is on the one that is lowest at a charge of +2, by 0.26 and 0.55 eV in PBEsol. Its other charges were started only there, and on another site its levels may differ.", "The band edges are HSE06's, by our DFT code, 0.5 eV apart. Aligned by the mean electrostatic potential, HSE06's valence-band top lies 0.12 eV below r²SCAN+rVV10's, and its conduction-band bottom 0.09 eV above r²SCAN+rVV10's, whose gap is 0.30 eV with the supercell's settings. These values leave out spin–orbit coupling, which narrows the ground state's gap by 0.11 eV. Unless it is said below, a deep level stays put while those edges move, so its depth changes by that edge's shift.", "The defect's levels aren't settled, since at a charge of −2 the whole cell rearranged. Started from the same rearrangement, the perfect supercell gains nothing that matters in PBEsol, so the rearrangement is the defect's own, and reaches too far for this cell.", "The study goes on without counting those runs of the defect, so none of the numbers below is settled. As the Fermi level rises through the gap, the defect's charge goes from +2 to 0, then −1. (+2/0) lies 0.37 eV above the valence-band top and 0.14 eV below the conduction-band bottom. It takes more than one electron at once, but there the charge +1 lies 0.01 eV higher, so near that a negative U isn't shown. (0/−1) lies 0.43 eV above the valence-band top and 0.08 eV below the conduction-band bottom.", "At a charge of +2, its 2 nearest Sb (at first 2.89 Å away) move about 0.45 Å outwards. At a charge of 0, its 2 nearest Sb (at first 2.89 Å away) move about 0.05 Å inwards. At a charge of −1, with one unpaired electron and 50% of the atoms' spin on two Sb, its 2 nearest Sb (at first 2.89 Å away) move about 0.25 Å inwards.", "Formation energy, not settled: 1.01 eV with the Fermi level in mid-gap (0.49 eV at the valence-band top and 1.15 eV at the conduction-band bottom), under the conditions of growth that favour the defect most, with a chemical potential, counted from the element at 0 K, of 0.00 eV for Te, in equilibrium with solid Sb₈Te₉. These energies put the crystal 5 meV per atom above its competing phases of other formulas, which is within the functional's error, so it is taken as level with them, which narrows the chemical potentials' range or fixes them.", "At a charge of 0 the defect can capture a hole from the valence-band top, which frees 0.37 eV. Its luminescence isn't settled, since its levels aren't, so these numbers are only for information. The atoms then move, by 11.1 amu^½ Å in mass-weighted distance, and give 0.32 eV to phonons, so the emission peaks at 0.04 eV. Of that relaxation, 0.03 eV is the correction for the cell's size, mostly for the ions' polarisation beyond it. The motion and its forces are only those within the cell. By the forces that set off that motion, the phonons' mean energy is 6 meV, and so the Huang–Rhys factor is 55. That makes the band 0.10 eV wide at half its height in the cold, and 0.31 eV at 300 K. The two states' parabolas cross 0.00 eV up, which is the classical barrier to capture without light. Any error in HSE06's gap passes into these energies. This capture is at the level (+1/0), 0.37 eV above the valence-band top and 0.15 eV below the conduction-band bottom. That isn't among the levels above, since the state at a charge of +1 misses being stable by 0.01 eV where it comes nearest. In that state, with one unpaired electron and 40% of the atoms' spin on one Sb, its 2 nearest Sb (at first 2.89 Å away) move by up to 0.4 Å outwards.", "At a charge of −2 at least one starting structure didn't settle, or rearranged the whole cell, and is left out.", "These further numbers aren't settled. Another state at a charge of −2 isn't counted, since the whole cell rearranged. If it is counted, then by r²SCAN+rVV10's own states, at +2, +1, 0, −1 and −2, (−1/−2) lies 0.03 eV below the conduction-band bottom.", "The remaining notes are on the crystal's structure and ground state.", "The crystal lies 35 meV per atom above another structure of this formula, a measured one (COD 9007590) in space group R-3m, whose strongest bonds, judged by their lengths, form layers."]}, "run_times": {"this_property": ["Our DFT code, r²SCAN single point, 2 runs (10 atoms): 9 s (36 k-points) and 16 s (120 k-points) on 4 vCPUs (AMD EPYC).", "Our DFT code, r²SCAN single point with band energies, 4 runs (10 atoms, 81 k-points): from 7 s (bands at 68 k-points) to 13 s (bands at 132 k-points) on 16 vCPUs (AMD EPYC), summing to 39 s.", "Our DFT code, r²SCAN single point with band energies, 3 runs (10 atoms): from 7 s (60 k-points, bands at 4 k-points) to 18 s (81 k-points, bands at 30 k-points) on 4 vCPUs (AMD EPYC), summing to 38 s.", "Our DFT code, HSE06 single point with band energies (10 atoms, 60 k-points, bands at 11 k-points): 5.7 min on 16 vCPUs (AMD EPYC).", "Our DFT code, r²SCAN DFPT permittivity and Born charges with their ground state (10 atoms, 30 k-points): 2.9 min on 16 vCPUs (AMD EPYC).", "Our DFT code, r²SCAN DFPT Γ-point phonons with their ground state (10 atoms, 30 k-points): 6.9 min on 16 vCPUs (AMD EPYC).", "pydefect, finite-size charge corrections, 19 runs: 2 to 4 s each on 4 vCPUs, summing to 51 s.", "Its runs, timed or not, include those on the perfect crystal, and any on an element, but not those behind its hull of competing phases."]}}